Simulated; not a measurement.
{"material": "amorphous Si₀.₈Ga₀.₂O₁.₉ on GaP", "family": "amorphous insulators on silicon, germanium and other cubic channels", "design": {"channel": "GaP", "host": "Si", "guest": "Ga", "share": 0.2, "nitrogen": 0}, "what": "one periodic stack of amorphous Si₀.₈Ga₀.₂O₁.₉ and GaP(001), with two interfaces", "formula": "Ga58O107P40Si40", "method": "A stack is periodic, with two abrupt interfaces on GaP(001), and has no native oxide, interlayer, hydrogen or fixed charge. Both of the channel's faces end in Ga. The insulator has just enough extra anions to take the electrons of the faces' cut bonds. The insulator was melted and quenched between the faces by the learned potential PET-MAD, with every mass set to 25 u, under restraints that keep the channel whole, its back bonds free of anions, the anions apart and the film unpolarised. Then r²SCAN relaxed it for up to about eight steps at one k-point, with the channel's inner planes held, and lined up the two sides by the potentials at their atoms. The insulator's edges are medians over 6 cells of the glass alone, which PET-MAD quenched and r²SCAN relaxed. They are from PBE0 with 1/ε∞ of exact exchange, in one snapshot of PET-MAD's zero-point and 300 K vibrations. The channel's edges are HSE06's at r²SCAN's lattice, with the valence edge raised as spin–orbit coupling raises r²SCAN's. The code is our DFT code, but for the channel's lattice and spin–orbit shift and the glass's ε∞, which are VASP's.", "check_against_measurements": {"summary": "This method failed its check, against internal photoemission from one group on 12 channels and photoemission from seven groups on silicon. Between channels, a change in the insulator's conduction edge over the channel's valence edge was 0.68 eV off (root mean square), where 0.5 was allowed and predicting no change gives 0.70. A change of insulator was 0.69 eV off for electrons, against 0.64, and 0.87 for holes, against 0.92. Without silica, both were about twice as far off as predicting no change. Against internal photoemission, the conduction edges of insulators other than silica lay 0.5 eV too low on silicon, on average, and 0.5 eV too high on germanium. Barriers for holes were 0.7 eV too high on average, and Al₂O₃'s and HfO₂'s on silicon 0.9 to 2.3 eV too high. Nine of the alloy channels weren't compared, SiGe among them. The channel's gap, which the barrier for electrons subtracts, is unchecked, as are the density, the permittivity and the bonds.", "properties": {}}, "caveats": ["The potential feels no long-range field, and it sets where the ions near the interface end up, and so the interface's dipole. Melting eight pairs again in r²SCAN moved their mean barriers by up to 0.7 eV, and the standard errors leave that out.", "A stack has a gap if r²SCAN gives it over 0.3 eV at its one k-point. The others are averaged in, and the mean is unsound if they are the majority.", "By our own rule, a cell is partly crystallised if its cations' strongest Bragg peak is over half a perfect crystal's. Glassy ones have 0.15 to 0.4 of it, and some lie between.", "The hybrid's gaps of these glasses can miss those of real films by about 2 eV either way. Silica's is 9.9 eV against a measured 8.9 (Afanas'ev and Stesmans, 2000)."], "this_stack": {"electron_barrier_ev": 2.945, "hole_barrier_ev": 3.036, "r2scan_gap_at_one_k_point_ev": 2.03}, "mean_of_all_stacks": {"electron_barrier_ev": 2.387, "hole_barrier_ev": 3.596, "percent_with_a_gap": 80.0}, "partly_crystallised": false, "strongest_bragg_peak_of_the_cations": 0.165, "mean_atom_of_the_channel_faces": {"bonds_to_insulator_anions": 2.0, "bonds_to_insulator_cations": 0.188, "bonds_along_the_face": 0.0, "share_with_under_four_bonds": 0.062}, "largest_force_left_ev_angstrom": 0.083, "quench_ps": 13.8, "structure_from_learned_potential": {"lattice_angstrom": [[10.9, 0.0, 0.0], [0.0, 10.9, 0.0], [0.0, 0.0, 34.615]], "sites_fractional": [["Ga", 0.0099, 0.9986, 0.3856], ["Ga", 0.2721, 0.2668, 0.3918], ["Ga", 0.0087, 0.543, 0.3906], ["Ga", 0.2718, 0.7669, 0.4077], ["Ga", 0.4769, 0.0093, 0.3933], ["Ga", 0.7189, 0.2164, 0.3955], ["Ga", 0.5092, 0.4766, 0.3927], ["Ga", 0.7861, 0.7862, 0.395], ["P", 0.1237, 0.3844, 0.359], ["P", 0.3708, 0.1312, 0.3493], ["P", 0.145, 0.8701, 0.3548], ["P", 0.386, 0.6327, 0.3632], ["P", 0.6416, 0.3719, 0.3532], ["P", 0.8737, 0.127, 0.3536], ["P", 0.6248, 0.8844, 0.3597], ["P", 0.883, 0.6534, 0.3495], ["Ga", 0.0018, 0.2562, 0.3162], ["Ga", 0.2509, 0.0012, 0.3133], ["Ga", 0.0139, 0.7633, 0.3124], ["Ga", 0.2541, 0.5052, 0.3182], ["Ga", 0.5053, 0.2547, 0.314], ["Ga", 0.7497, 0.0004, 0.3151], ["Ga", 0.5049, 0.7529, 0.3182], ["Ga", 0.76, 0.5095, 0.3152], ["P", 0.125, 0.125, 0.2755], ["P", 0.375, 0.375, 0.2755], ["P", 0.125, 0.625, 0.2755], ["P", 0.375, 0.875, 0.2755], ["P", 0.625, 0.125, 0.2755], ["P", 0.875, 0.375, 0.2755], ["P", 0.625, 0.625, 0.2755], ["P", 0.875, 0.875, 0.2755], ["Ga", 0.0, 0.0, 0.2362], ["Ga", 0.25, 0.25, 0.2362], ["Ga", 0.0, 0.5, 0.2362], ["Ga", 0.25, 0.75, 0.2362], ["Ga", 0.5, 0.0, 0.2362], ["Ga", 0.75, 0.25, 0.2362], ["Ga", 0.5, 0.5, 0.2362], ["Ga", 0.75, 0.75, 0.2362], ["P", 0.125, 0.375, 0.1968], ["P", 0.375, 0.125, 0.1968], ["P", 0.125, 0.875, 0.1968], ["P", 0.375, 0.625, 0.1968], ["P", 0.625, 0.375, 0.1968], ["P", 0.875, 0.125, 0.1968], ["P", 0.625, 0.875, 0.1968], ["P", 0.875, 0.625, 0.1968], ["Ga", 0.0, 0.25, 0.1574], ["Ga", 0.25, 0.0, 0.1574], ["Ga", 0.0, 0.75, 0.1574], ["Ga", 0.25, 0.5, 0.1574], ["Ga", 0.5, 0.25, 0.1574], ["Ga", 0.75, 0.0, 0.1574], ["Ga", 0.5, 0.75, 0.1574], ["Ga", 0.75, 0.5, 0.1574], ["P", 0.125, 0.125, 0.1181], ["P", 0.375, 0.375, 0.1181], ["P", 0.125, 0.625, 0.1181], ["P", 0.375, 0.875, 0.1181], ["P", 0.625, 0.125, 0.1181], ["P", 0.875, 0.375, 0.1181], ["P", 0.625, 0.625, 0.1181], ["P", 0.875, 0.875, 0.1181], ["Ga", 0.0002, 0.9971, 0.0799], ["Ga", 0.2519, 0.25, 0.0805], ["Ga", 0.0007, 0.4982, 0.0789], ["Ga", 0.2643, 0.7413, 0.0804], ["Ga", 0.5023, 0.0017, 0.0789], ["Ga", 0.7446, 0.2478, 0.0772], ["Ga", 0.5087, 0.4951, 0.0777], ["Ga", 0.7536, 0.7429, 0.0777], ["P", 0.1282, 0.3697, 0.0415], ["P", 0.3816, 0.1382, 0.0384], ["P", 0.1363, 0.8653, 0.0449], ["P", 0.3839, 0.6186, 0.0376], ["P", 0.6294, 0.3752, 0.0339], ["P", 0.8684, 0.1138, 0.0391], ["P", 0.6244, 0.8748, 0.0413], ["P", 0.8794, 0.6125, 0.0368], ["Ga", 0.0009, 0.2418, 0.0058], ["Ga", 0.227, 0.0254, 0.0134], ["Ga", 0.031, 0.7255, 0.0047], ["Ga", 0.2364, 0.5077, 0.0022], ["Ga", 0.4761, 0.2852, 0.9941], ["Ga", 0.7812, 0.9535, 0.0006], ["Ga", 0.5295, 0.7261, 0.0015], ["Ga", 0.7864, 0.4651, 0.9922], ["O", 0.9877, 0.318, 0.6948], ["O", 0.4036, 0.3614, 0.411], ["O", 0.3573, 0.4323, 0.8354], ["Ga", 0.7192, 0.6953, 0.7641], ["Si", 0.0309, 0.9792, 0.9588], ["O", 0.6501, 0.7177, 0.8102], ["O", 0.4464, 0.8032, 0.519], ["Si", 0.2825, 0.3762, 0.9278], ["Si", 0.9661, 0.3681, 0.6512], ["O", 0.3523, 0.9265, 0.4245], ["O", 0.3467, 0.395, 0.9725], ["Si", 0.7592, 0.6997, 0.5855], ["Si", 0.8925, 0.11, 0.8898], ["O", 0.5578, 0.0224, 0.7563], ["Si", 0.3544, 0.4147, 0.7236], ["O", 0.212, 0.7873, 0.7848], ["O", 0.0021, 0.2465, 0.6244], ["O", 0.3567, 0.2684, 0.9061], ["O", 0.3382, 0.0258, 0.5783], ["O", 0.8914, 0.9078, 0.4181], ["O", 0.3354, 0.4993, 0.6432], ["O", 0.533, 0.7552, 0.9448], ["Si", 0.9712, 0.954, 0.4583], ["Si", 0.0752, 0.9656, 0.8427], ["Ga", 0.4583, 0.1, 0.7892], ["O", 0.0391, 0.4958, 0.6463], ["O", 0.5684, 0.4585, 0.8012], ["Si", 0.5565, 0.0954, 0.5153], ["Si", 0.5431, 0.2246, 0.5936], ["Ga", 0.1007, 0.6977, 0.4707], ["O", 0.923, 0.0047, 0.6284], ["O", 0.4843, 0.2305, 0.8175], ["O", 0.325, 0.8288, 0.8958], ["O", 0.8138, 0.233, 0.4374], ["O", 0.8002, 0.9154, 0.6857], ["Ga", 0.48, 0.7779, 0.8924], ["O", 0.8628, 0.4761, 0.4091], ["O", 0.3436, 0.9899, 0.7973], ["O", 0.7853, 0.0858, 0.75], ["O", 0.7523, 0.686, 0.435], ["O", 0.7744, 0.8055, 0.6183], ["O", 0.3196, 0.6979, 0.6021], ["O", 0.4051, 0.7968, 0.7289], ["O", 0.9274, 0.5188, 0.9103], ["O", 0.7236, 0.9087, 0.9541], ["Si", 0.9808, 0.5605, 0.7612], ["O", 0.283, 0.6363, 0.532], ["O", 0.9299, 0.25, 0.8912], ["Si", 0.432, 0.986, 0.613], ["O", 0.7647, 0.6969, 0.9152], ["Ga", 0.0567, 0.6415, 0.6726], ["O", 0.1389, 0.6243, 0.9813], ["O", 0.6667, 0.0232, 0.8218], ["O", 0.666, 0.3106, 0.5973], ["Si", 0.3766, 0.687, 0.5002], ["Si", 0.4534, 0.3701, 0.8047], ["O", 0.4687, 0.6293, 0.8657], ["Si", 0.8169, 0.4229, 0.5172], ["Si", 0.3365, 0.6461, 0.6448], ["O", 0.6231, 0.6791, 0.7222], ["Si", 0.2268, 0.9321, 0.7771], ["O", 0.5796, 0.4544, 0.6498], ["O", 0.117, 0.0793, 0.6663], ["O", 0.6061, 0.8756, 0.8792], ["Si", 0.9855, 0.597, 0.549], ["Si", 0.4817, 0.6792, 0.7127], ["O", 0.4094, 0.5522, 0.7246], ["O", 0.4823, 0.3426, 0.4852], ["O", 0.8918, 0.0506, 0.4833], ["O", 0.0983, 0.6201, 0.5793], ["O", 0.9109, 0.3452, 0.9752], ["O", 0.0212, 0.8395, 0.4814], ["Si", 0.1068, 0.0666, 0.7126], ["O", 0.3395, 0.0445, 0.932], ["O", 0.2818, 0.7242, 0.464], ["O", 0.9515, 0.8801, 0.9845], ["O", 0.853, 0.2809, 0.5102], ["Ga", 0.3118, 0.8586, 0.6911], ["O", 0.2078, 0.4102, 0.7171], ["O", 0.8838, 0.6995, 0.5599], ["Ga", 0.4541, 0.23, 0.4485], ["O", 0.1103, 0.9993, 0.7983], ["O", 0.7479, 0.0825, 0.8896], ["Si", 0.1375, 0.7125, 0.8187], ["Si", 0.7771, 0.5418, 0.4404], ["O", 0.6314, 0.4812, 0.4425], ["O", 0.6704, 0.1441, 0.4904], ["O", 0.0944, 0.0937, 0.9853], ["Si", 0.5491, 0.8421, 0.5514], ["Ga", 0.9799, 0.3697, 0.9238], ["Si", 0.688, 0.7663, 0.9477], ["O", 0.2877, 0.1829, 0.4386], ["O", 0.1256, 0.1911, 0.7374], ["O", 0.8421, 0.5125, 0.4808], ["O", 0.1417, 0.3481, 0.9371], ["Ga", 0.6207, 0.5771, 0.8341], ["O", 0.3617, 0.9559, 0.6526], ["O", 0.2259, 0.7098, 0.671], ["O", 0.4163, 0.333, 0.6893], ["Si", 0.2173, 0.7021, 0.5688], ["O", 0.6501, 0.7359, 0.5556], ["Si", 0.7817, 0.5465, 0.9088], ["Si", 0.6352, 0.0152, 0.8685], ["Si", 0.3382, 0.5511, 0.862], ["Si", 0.085, 0.3356, 0.7292], ["O", 0.4449, 0.0862, 0.4838], ["Si", 0.2522, 0.9466, 0.909], ["O", 0.0196, 0.413, 0.7632], ["O", 0.2063, 0.0258, 0.5125], ["O", 0.5251, 0.1925, 0.5488], ["O", 0.5015, 0.8672, 0.5948], ["O", 0.6926, 0.6898, 0.9891], ["O", 0.4612, 0.6939, 0.6651], ["Si", 0.4389, 0.1497, 0.9178], ["O", 0.0383, 0.6257, 0.7239], ["O", 0.9071, 0.4679, 0.5516], ["O", 0.4316, 0.3069, 0.6112], ["O", 0.7145, 0.5071, 0.8701], ["O", 0.3823, 0.3465, 0.7639], ["O", 0.7718, 0.8761, 0.7606], ["O", 0.9425, 0.046, 0.9298], ["O", 0.2328, 0.6381, 0.8454], ["Si", 0.8432, 0.9675, 0.7267], ["O", 0.8361, 0.5798, 0.7635], ["O", 0.7274, 0.564, 0.6023], ["O", 0.9881, 0.988, 0.7253], ["O", 0.5683, 0.1438, 0.4149], ["O", 0.2176, 0.967, 0.7285], ["O", 0.5149, 0.0948, 0.8819], ["O", 0.0827, 0.0247, 0.4348], ["O", 0.7161, 0.4787, 0.9457], ["O", 0.6669, 0.4466, 0.5204], ["O", 0.9844, 0.7817, 0.6555], ["Si", 0.4424, 0.3968, 0.6479], ["Si", 0.8744, 0.8733, 0.646], ["O", 0.1499, 0.9084, 0.9424], ["Si", 0.5623, 0.4625, 0.487], ["O", 0.1818, 0.8438, 0.5612], ["O", 0.5342, 0.0957, 0.6177], ["O", 0.522, 0.1886, 0.9545], ["O", 0.1094, 0.0651, 0.5858], ["O", 0.0419, 0.6202, 0.8002], ["Si", 0.701, 0.4329, 0.6233], ["Ga", 0.2792, 0.0336, 0.4652], ["O", 0.1783, 0.0117, 0.874], ["O", 0.4784, 0.5852, 0.4892], ["O", 0.0495, 0.5984, 0.5074], ["O", 0.0689, 0.8168, 0.8452], ["Si", 0.2075, 0.9918, 0.5582], ["O", 0.8203, 0.394, 0.6472], ["O", 0.9496, 0.0341, 0.8536], ["Si", 0.0373, 0.1007, 0.6253], ["Si", 0.8098, 0.1755, 0.48], ["Si", 0.6889, 0.0025, 0.7759], ["O", 0.1085, 0.6528, 0.4192], ["O", 0.3016, 0.5043, 0.9052], ["O", 0.6023, 0.968, 0.5338]]}, "structure_after_r2scan": {"lattice_angstrom": [[10.9, 0.0, 0.0], [0.0, 10.9, 0.0], [0.0, 0.0, 34.615]], "sites_fractional": [["Ga", 0.0014, 0.9946, 0.3864], ["Ga", 0.2607, 0.2653, 0.3897], ["Ga", 0.9937, 0.5357, 0.39], ["Ga", 0.2596, 0.7645, 0.4072], ["Ga", 0.4649, 0.0042, 0.3938], ["Ga", 0.7064, 0.2135, 0.396], ["Ga", 0.4981, 0.4734, 0.3923], ["Ga", 0.7776, 0.7798, 0.3955], ["P", 0.1151, 0.3838, 0.3577], ["P", 0.3645, 0.1283, 0.3486], ["P", 0.137, 0.868, 0.355], ["P", 0.3787, 0.6311, 0.3629], ["P", 0.6336, 0.3691, 0.3531], ["P", 0.8677, 0.1265, 0.3548], ["P", 0.6183, 0.8816, 0.3604], ["P", 0.8743, 0.6512, 0.3487], ["Ga", 0.9974, 0.2523, 0.3161], ["Ga", 0.2465, 0.997, 0.3132], ["Ga", 0.0092, 0.7594, 0.3125], ["Ga", 0.251, 0.5038, 0.3183], ["Ga", 0.5011, 0.251, 0.3139], ["Ga", 0.7466, 0.9975, 0.3159], ["Ga", 0.5015, 0.7504, 0.3183], ["Ga", 0.7548, 0.5048, 0.3152], ["P", 0.125, 0.125, 0.2755], ["P", 0.375, 0.375, 0.2755], ["P", 0.125, 0.625, 0.2755], ["P", 0.375, 0.875, 0.2755], ["P", 0.625, 0.125, 0.2755], ["P", 0.875, 0.375, 0.2755], ["P", 0.625, 0.625, 0.2755], ["P", 0.875, 0.875, 0.2755], ["Ga", 0.0, 0.0, 0.2362], ["Ga", 0.25, 0.25, 0.2362], ["Ga", 0.0, 0.5, 0.2362], ["Ga", 0.25, 0.75, 0.2362], ["Ga", 0.5, 0.0, 0.2362], ["Ga", 0.75, 0.25, 0.2362], ["Ga", 0.5, 0.5, 0.2362], ["Ga", 0.75, 0.75, 0.2362], ["P", 0.125, 0.375, 0.1968], ["P", 0.375, 0.125, 0.1968], ["P", 0.125, 0.875, 0.1968], ["P", 0.375, 0.625, 0.1968], ["P", 0.625, 0.375, 0.1968], ["P", 0.875, 0.125, 0.1968], ["P", 0.625, 0.875, 0.1968], ["P", 0.875, 0.625, 0.1968], ["Ga", 0.0, 0.25, 0.1574], ["Ga", 0.25, 0.0, 0.1574], ["Ga", 0.0, 0.75, 0.1574], ["Ga", 0.25, 0.5, 0.1574], ["Ga", 0.5, 0.25, 0.1574], ["Ga", 0.75, 0.0, 0.1574], ["Ga", 0.5, 0.75, 0.1574], ["Ga", 0.75, 0.5, 0.1574], ["P", 0.125, 0.125, 0.1181], ["P", 0.375, 0.375, 0.1181], ["P", 0.125, 0.625, 0.1181], ["P", 0.375, 0.875, 0.1181], ["P", 0.625, 0.125, 0.1181], ["P", 0.875, 0.375, 0.1181], ["P", 0.625, 0.625, 0.1181], ["P", 0.875, 0.875, 0.1181], ["Ga", 0.9984, 0.999, 0.0792], ["Ga", 0.2497, 0.2507, 0.08], ["Ga", 0.9988, 0.499, 0.0787], ["Ga", 0.2613, 0.7435, 0.0801], ["Ga", 0.4996, 0.0033, 0.0785], ["Ga", 0.7427, 0.2484, 0.0764], ["Ga", 0.5065, 0.4954, 0.0774], ["Ga", 0.7521, 0.7431, 0.0774], ["P", 0.1235, 0.3691, 0.0411], ["P", 0.3765, 0.1378, 0.0373], ["P", 0.1353, 0.8681, 0.0436], ["P", 0.3774, 0.6169, 0.0379], ["P", 0.6223, 0.374, 0.0328], ["P", 0.8631, 0.1123, 0.0383], ["P", 0.6196, 0.8726, 0.041], ["P", 0.8753, 0.6121, 0.0366], ["Ga", 0.9932, 0.2445, 0.0047], ["Ga", 0.2241, 0.0262, 0.0092], ["Ga", 0.027, 0.7268, 0.0049], ["Ga", 0.2294, 0.5079, 0.0014], ["Ga", 0.466, 0.2842, 0.9925], ["Ga", 0.7741, 0.9489, 0.9994], ["Ga", 0.5211, 0.7238, 0.0016], ["Ga", 0.7728, 0.4705, 0.991], ["O", 0.9517, 0.313, 0.6934], ["O", 0.3919, 0.3574, 0.4091], ["O", 0.3276, 0.4307, 0.8339], ["Ga", 0.6847, 0.6895, 0.763], ["Si", 0.0153, 0.9794, 0.9587], ["O", 0.6185, 0.7114, 0.8095], ["O", 0.4169, 0.7972, 0.5192], ["Si", 0.2632, 0.3711, 0.9274], ["Si", 0.931, 0.361, 0.6496], ["O", 0.3354, 0.9235, 0.4228], ["O", 0.3329, 0.3924, 0.9711], ["Si", 0.7295, 0.6901, 0.5831], ["Si", 0.8689, 0.105, 0.891], ["O", 0.5251, 0.026, 0.7556], ["Si", 0.32, 0.4052, 0.7227], ["O", 0.1817, 0.7823, 0.7836], ["O", 0.9678, 0.239, 0.623], ["O", 0.3368, 0.2639, 0.9051], ["O", 0.3101, 0.0171, 0.5769], ["O", 0.8818, 0.9037, 0.4177], ["O", 0.3, 0.4924, 0.641], ["O", 0.5201, 0.7488, 0.9447], ["Si", 0.9563, 0.9462, 0.4592], ["Si", 0.0515, 0.9587, 0.8426], ["Ga", 0.4241, 0.0999, 0.7886], ["O", 0.0025, 0.4896, 0.6442], ["O", 0.5392, 0.4535, 0.8001], ["Si", 0.5298, 0.0871, 0.5143], ["Si", 0.5098, 0.2174, 0.5921], ["Ga", 0.0822, 0.688, 0.4699], ["O", 0.8908, 0.9958, 0.6255], ["O", 0.4529, 0.2274, 0.8179], ["O", 0.3085, 0.824, 0.8965], ["O", 0.7956, 0.2262, 0.4391], ["O", 0.7634, 0.9112, 0.6827], ["Ga", 0.4624, 0.7708, 0.8927], ["O", 0.8454, 0.4671, 0.4066], ["O", 0.3111, 0.9875, 0.7946], ["O", 0.7534, 0.0801, 0.7474], ["O", 0.7473, 0.677, 0.4352], ["O", 0.7444, 0.7965, 0.6156], ["O", 0.291, 0.6922, 0.6001], ["O", 0.3698, 0.7897, 0.7273], ["O", 0.9111, 0.5118, 0.9065], ["O", 0.7127, 0.898, 0.9539], ["Si", 0.9522, 0.5549, 0.7604], ["O", 0.2541, 0.6295, 0.53], ["O", 0.9062, 0.245, 0.8918], ["Si", 0.4017, 0.9784, 0.6122], ["O", 0.7482, 0.6884, 0.9134], ["Ga", 0.0229, 0.6337, 0.6713], ["O", 0.1317, 0.6243, 0.9807], ["O", 0.6416, 0.0182, 0.8205], ["O", 0.6319, 0.3041, 0.5955], ["Si", 0.3526, 0.6803, 0.4996], ["Si", 0.4236, 0.3661, 0.8039], ["O", 0.4451, 0.6222, 0.8659], ["Si", 0.7944, 0.4109, 0.5172], ["Si", 0.303, 0.6394, 0.643], ["O", 0.5856, 0.667, 0.7221], ["Si", 0.1939, 0.927, 0.7757], ["O", 0.5441, 0.4491, 0.6472], ["O", 0.08, 0.071, 0.6653], ["O", 0.5866, 0.869, 0.8783], ["Si", 0.9587, 0.5897, 0.5472], ["Si", 0.4446, 0.6702, 0.7118], ["O", 0.3689, 0.5449, 0.7235], ["O", 0.4653, 0.3382, 0.4835], ["O", 0.8738, 0.042, 0.4834], ["O", 0.0697, 0.6166, 0.5777], ["O", 0.8995, 0.3482, 0.9754], ["O", 0.0035, 0.8297, 0.4815], ["Si", 0.0684, 0.056, 0.7115], ["O", 0.3172, 0.0413, 0.932], ["O", 0.2623, 0.7182, 0.4625], ["O", 0.9406, 0.88, 0.9857], ["O", 0.8246, 0.2666, 0.5129], ["Ga", 0.2764, 0.8514, 0.6895], ["O", 0.1738, 0.3951, 0.7164], ["O", 0.8527, 0.6891, 0.5569], ["Ga", 0.4358, 0.2244, 0.4475], ["O", 0.0785, 0.9928, 0.7977], ["O", 0.7244, 0.0768, 0.889], ["Si", 0.1105, 0.7066, 0.8179], ["Si", 0.7634, 0.5309, 0.4394], ["O", 0.614, 0.4795, 0.4416], ["O", 0.6474, 0.1293, 0.4897], ["O", 0.0852, 0.0925, 0.984], ["Si", 0.5201, 0.8351, 0.5514], ["Ga", 0.9616, 0.3651, 0.9233], ["Si", 0.6755, 0.7568, 0.947], ["O", 0.2691, 0.1805, 0.4363], ["O", 0.0819, 0.1802, 0.7365], ["O", 0.8261, 0.4889, 0.4788], ["O", 0.1232, 0.3406, 0.9375], ["Ga", 0.5935, 0.57, 0.8335], ["O", 0.329, 0.9488, 0.6515], ["O", 0.1912, 0.7041, 0.6683], ["O", 0.3832, 0.3274, 0.6877], ["Si", 0.1891, 0.6972, 0.5668], ["O", 0.6197, 0.7273, 0.5537], ["Si", 0.7649, 0.5385, 0.9063], ["Si", 0.6128, 0.009, 0.8674], ["Si", 0.3125, 0.548, 0.8615], ["Si", 0.0476, 0.3262, 0.7283], ["O", 0.4209, 0.0802, 0.4819], ["Si", 0.2329, 0.9416, 0.9079], ["O", 0.9841, 0.4057, 0.7621], ["O", 0.1798, 0.0242, 0.5113], ["O", 0.4949, 0.1855, 0.5471], ["O", 0.4735, 0.8595, 0.5949], ["O", 0.6809, 0.6769, 0.9879], ["O", 0.4269, 0.6843, 0.6641], ["Si", 0.4185, 0.145, 0.917], ["O", 0.0124, 0.6157, 0.7227], ["O", 0.8847, 0.4586, 0.5511], ["O", 0.3971, 0.299, 0.6094], ["O", 0.6926, 0.5008, 0.8683], ["O", 0.3539, 0.3383, 0.7628], ["O", 0.7317, 0.8705, 0.7578], ["O", 0.9185, 0.0453, 0.932], ["O", 0.2092, 0.6372, 0.8448], ["Si", 0.8061, 0.9595, 0.7243], ["O", 0.8084, 0.5813, 0.7623], ["O", 0.6968, 0.5549, 0.6], ["O", 0.9522, 0.9727, 0.7235], ["O", 0.5536, 0.1413, 0.4142], ["O", 0.1816, 0.9593, 0.7271], ["O", 0.4907, 0.0864, 0.8809], ["O", 0.0723, 0.0158, 0.4367], ["O", 0.7041, 0.4696, 0.9438], ["O", 0.6464, 0.4449, 0.5195], ["O", 0.9493, 0.7742, 0.6551], ["Si", 0.4073, 0.3902, 0.646], ["Si", 0.8411, 0.8661, 0.6439], ["O", 0.1277, 0.9043, 0.9402], ["Si", 0.5428, 0.4594, 0.486], ["O", 0.1534, 0.8385, 0.5587], ["O", 0.5028, 0.0893, 0.6165], ["O", 0.5048, 0.184, 0.9529], ["O", 0.081, 0.0589, 0.5848], ["O", 0.0175, 0.6115, 0.7992], ["Si", 0.6668, 0.4257, 0.6215], ["Ga", 0.2509, 0.0329, 0.4634], ["O", 0.1616, 0.0036, 0.8719], ["O", 0.4559, 0.5802, 0.4883], ["O", 0.0222, 0.5896, 0.5055], ["O", 0.042, 0.81, 0.8447], ["Si", 0.179, 0.9869, 0.5567], ["O", 0.7849, 0.3851, 0.6457], ["O", 0.9286, 0.0268, 0.8559], ["Si", 0.0043, 0.0933, 0.6237], ["Si", 0.7872, 0.1641, 0.4811], ["Si", 0.6564, 0.0005, 0.7742], ["O", 0.0901, 0.6464, 0.4182], ["O", 0.276, 0.499, 0.9043], ["O", 0.5732, 0.9605, 0.5337]]}, "definitions": "The barrier for holes is the channel's valence edge less the insulator's, and that for electrons is the insulator's conduction edge less the channel's. By our own rule, the glass's valence edge passes over one filled level for every 20 anions, which in oxides usually puts it 0.2 to 0.7 eV under the highest, and with nitrogen can put it further. Its conduction edge passes over up to as many empty levels that are spread over fewer than ten atoms.", "run_times": ["r²SCAN and HSE06 on the channel's crystal in our DFT code (8 atoms): 15 s on 16 vCPUs (AMD EPYC).", "melt, quench and vibrations of the glass with PET-MAD, 6 runs (116 atoms): 928 to 2,333 s each on 4 vCPUs (AMD EPYC, Intel Xeon).", "r²SCAN relaxation of the glass in our DFT code, 6 runs (116 atoms): 116 to 770 s each on 16 vCPUs (AMD EPYC, Intel Xeon).", "levels of the glass in our DFT code, once with HSE06 and twice with dielectric-dependent PBE0, 6 runs (116 atoms): 387 to 1,150 s each on 16 vCPUs (AMD EPYC, Intel Xeon).", "melt and quench of the insulator on the channel with PET-MAD, 10 runs (245 atoms): 624 to 1,297 s each on 16 vCPUs (AMD EPYC, Intel Xeon).", "r²SCAN relaxation of the stack in our DFT code, 10 runs (245 atoms): 139 to 278 s each on 16 vCPUs (AMD EPYC)."]}